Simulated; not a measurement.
{"formula": "NbNi4In", "space_group": "Cmcm", "property": "optical response and colour of a metal", "method": {"name": "r²SCAN", "program": "dft", "known_error": "In our tests on 21 metals, its reflectance near 633 nm missed the measured one by 4 percentage points in the median, but by 19 to 28 in copper, TiN and AuAl₂, and in an earlier test by 38 in VN."}, "notes": ["The spectrum is that of independent particles, without local fields or spin–orbit coupling. The free electrons' damping isn't calculated, but taken as 0.1 eV. The transitions between bands are smeared by 0.1 eV, and their lifetimes, which would smooth peaks and dips, are left out.", "A reflectance is a flat surface's at normal incidence, and the colour is that of its mirror reflection in daylight. They and ε are means over polarisations. The film is free-standing and has that mean ε, and the sunlight is AM1.5G. The sphere is far smaller than the wavelength, and a value for a range is a mean over photon energy.", "The lowest plasmon is taken as the first energy at which ε₁ rises through zero with an ε₂ under 2, or under 5 if that zero is sharp. The strongest peak of energy loss can lie far higher. Over 8 eV ε₁ often grazes zero, so the plasmon can be many eV wide, and another zero could have counted. Its energy hasn't been tested against measurement."], "structure": {"cell": {"a": 3.653, "b": 17.586, "c": 5.083}, "sites": [["Nb", "4c", 0, 0.4219, 0.25], ["Ni", "4a", 0, 0, 0], ["Ni", "4c", 0, 0.5685, 0.25], ["Ni", "8f", 0, 0.1405, 0.0093], ["In", "4c", 0, 0.7302, 0.25]], "relaxed_in": "r²SCAN", "starting_structure": "a calculated one from the Alexandria database"}, "values": {"unscreened_plasma_energy_of_free_electrons_eV": 3.15, "least_unscreened_plasma_energy_over_polarisations_eV": 2.31, "polarisation_of_plasmon_and_onset": "along a", "lowest_plasmon_eV": 14.22, "interband_onset_eV": null, "reflectance_percent": {"450 nm": 62, "550 nm": 62, "633 nm": 61, "650 nm": 62}, "permittivity_at_633_nm": {"ε1": 2.7, "ε2": 34}, "interband_ε2": {"0.5 eV": 30, "0.75 eV": 45, "1 eV": 44, "1.25 eV": 42, "1.5 eV": 39, "2 eV": 34, "3 eV": 23, "5 eV": 7.7}, "colour_CIELAB": {"L*": 83, "a*": 0, "b*": 0, "C*": 1}, "sunlight_absorbed_by_an_opaque_piece_percent": 38, "daylight_through_a_10_nm_film_percent": 12, "width_of_hyperbolic_range_eV": 0.0, "absorption_of_a_small_sphere_in_water_um2_per_um3": {"400 to 700 nm": 8.9, "700 to 1350 nm": 2.9}, "mean_interband_ε2_from_800_to_2500_nm": 41}, "ground_state": {"method": "r²SCAN", "program": "dft", "energy_above_hull_meV_per_atom": 56, "magnetic_order": "none"}, "notes_on_the_results": {"notes": ["The free electrons' plasma energy is 3.15 eV (3.9 along a, 2.3 along b and 3.1 along c). The plasmon is given for light polarised along a, where the crystal conducts best. That polarisation's ε₁ first rises through zero at 0.48 eV, but with an ε₂ of 47 that is too damped to count as a plasmon. The lowest zero that is sharp, or has little loss, is the plasmon at 14.22 eV.", "Up to 8 eV, the mean ε₂ of the transitions between bands has a local peak of 45 at 0.9 eV. For light polarised along a, the ε₂ of the transitions between bands is already over 1 at 0.3 eV, the lowest energy that is looked at, so no onset is given. A clear window, in which it stays under 1 just above the plasmon, is looked for only where the plasmon lies under 5 eV.", "At 633 nm, by axis, ε is −5.4 + 36i along a, 9.8 + 31i along b and 3.6 + 37i along c. Depending on the polarisation, it reflects 65% along a, 57% along b and 62% along c, a contrast of 8 points.", "The absorption of a small sphere of it in water has no strong, clear peak between 0.5 and 5 eV, but rises to 66 μm² per μm³ by 5 eV. The sphere's plasmon needs ε₁ near −3.5 and a small ε₂.", "From 1.79 eV to 2.39 eV, ε₁ is negative for one polarisation and positive for another, and that is the widest of several such stretches. But to count as hyperbolic it has to be larger in size than ε₂ in both, and no such range is 0.05 eV wide. Within that stretch it comes nearest at 2.08 eV, where ε is −5.0 + 31i along a, 9.8 + 32i along b and 4.4 + 37i along c."]}, "run_times": {"this_property": ["r²SCAN single point with independent-particle optics (12 atoms, 400 k-points, 202 bands, k·p interpolation between the k-points): 6.4 min on 4 vCPUs (Intel Xeon)."]}}